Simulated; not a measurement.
{"formula": "CuFe2O4", "space_group": "P4_122", "property": "effective masses", "method": {"name": "r²SCAN+U without spin–orbit coupling or phonons, as the bare bands' conductivity masses, averaged over each edge's carriers at 300 K", "program": "The DFT code and BoltzTraP2 26.3.1"}, "notes": ["A carrier's mass is the harmonic mean over directions.", "The distance to the next band is the least at one k-point, among the states within 0.1 eV of the edge.", "A density-of-states mass is that of one band with both spins which would hold as many carriers.", "The moments are held in their order, which a real crystal may have lost at 300 K. Another order, even of nearly the same energy, can halve or double a heavy mass.", "These masses can depend strongly on the U, and with the same U two codes differed by a quarter in one of our tests. Real carriers in such a crystal may hop as small polarons, which are left out.", "The remaining notes are on the crystal's structure and ground state.", "r²SCAN binds monovalent Cu in oxides too weakly against divalent Cu and the metal, by about 0.1 eV for each Cu atom in our test against measurement. So it makes Cu₂O unstable against CuO and Cu, though the real one is stable.", "r²SCAN+U can choose the wrong magnetic order, or give one to a crystal that really has none."], "caution": "Some of these results are doubtful; see the notes after them.", "values": {"electron_mass_mₑ": 1.2, "electron_masses_by_direction_mₑ": {"in the ab plane": 1.0, "along c": 2.0}, "electron_density_of_states_mass_mₑ": 0.75, "effective_density_of_conduction_states_at_300_K_per_cm3": 1.6e+19, "conduction_bottom_at": "M", "distance_to_the_next_conduction_band_of_its_spin_eV": 0.06, "distance_to_the_conduction_bottom_of_the_other_spin_eV": 1.24, "hole_mass_mₑ": 8.6, "hole_masses_by_direction_mₑ": {"in the ab plane": 9.3, "along c": 7.5}, "hole_density_of_states_mass_mₑ": 6.2, "effective_density_of_valence_states_at_300_K_per_cm3": 3.9e+20, "valence_top_at": "M", "distance_to_the_next_valence_band_of_its_spin_eV": 0.0, "distance_to_the_valence_top_of_the_other_spin_eV": 0.33}, "structure": {"cell": {"a": 5.801, "c": 8.786}, "sites": [["Cu", "4a", 0, 0.2474, 0], ["Fe", "4b", 0.5, 0.2425, 0], ["Fe", "4c", 0.251, 0.251, 0.375], ["O", "8d", 0.0183, 0.2512, 0.7399], ["O", "8d", 0.2523, 0.4869, 0.9906]], "relaxed_in": "r²SCAN+U (U = 2.5 eV on Fe)", "starting_structure": "a calculated one from the Open Quantum Materials Database"}, "ground_state": {"method": "r²SCAN+U", "program": "dft", "energy_above_hull_meV_per_atom": 43, "magnetic_order": "ferrimagnetic"}, "notes_on_the_results": {"notes": ["HSE06 puts the valence top at Γ, so the holes' masses may differ from these.", "The gap of these bands, 0.58 eV, is well under HSE06's, 2.95, but HSE06 can overstate the gaps of such compounds, so either may be the nearer.", "The real crystal may be a metal, without these band edges.", "The remaining notes are on the crystal's structure and ground state.", "The crystal has moments on Cu, which has no U, and in our tests on such compounds the gap in r²SCAN+U was typically a third of HSE06's."], "on_the_method": {"known_error": "We have no test on magnets or on bands as narrow as its holes', whose masses depend strongly on the functional and the U, and whose real carriers often hop as small polarons."}}, "run_times": {"this_property": ["r²SCAN+U single point with band energies, 5 runs (28 atoms, 150 k-points, spin-polarised): from 59 s (bands at 30 k-points) to 2.3 min (bands at 113 k-points) on 16 vCPUs, summing to 8.5 min.", "BoltzTraP2, band interpolation and Boltzmann transport (28 atoms, 10 bands, 181 irreducible k-points): 4 s on 4 vCPUs (AMD EPYC).", "Together these used 2.3 vCPU-hours."]}}